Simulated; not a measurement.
{"formula": "NiPtBi", "space_group": "P-3m1", "property": "magnetic moments under pressure", "method": {"name": "r²SCAN+rVV10, from cells of slightly less and more volume with the shape and atoms relaxed, at 0 K", "program": "dft", "known_error": "In our tests of r²SCAN on three strongly magnetic metals, the net moment's fall with pressure was within 12% of the measured one in two of them, but three times too small in YFe₂, and in 29 crystals whose d ln m/d ln V was 1 or more, another meta-GGA found no magnetic order in half, and typically differed by a factor of two in the rest."}, "notes": ["Its molecules, chains or layers are only weakly bound to one another, so the modulus, and any slope per GPa, is rough.", "The values leave out spin–orbit coupling."], "caution": "The crystal's structure or ground state is in some doubt; see the notes after the results.", "values": {"log_moment_slope_with_log_volume": 0.85, "hydrostatic_bulk_modulus_GPa": 62.1}, "structure": {"cell": {"a": 4.04, "c": 8.304}, "sites": [["Ni", "2d", "1/3", "2/3", 0.0158], ["Pt", "2c", 0, 0, 0.1591], ["Bi", "2d", "1/3", "2/3", 0.6715]], "relaxed_in": "r²SCAN+rVV10", "starting_structure": "a calculated one from the Alexandria database"}, "ground_state": {"method": "r²SCAN+rVV10", "program": "dft", "energy_above_hull_meV_per_atom": 109, "magnetic_order": "ferromagnetic", "kind_of_order_is_decided_in_this_method": false}, "notes_on_the_results": {"notes": ["With 2% less and more volume (steps of 0.02 in ln V), and the shape and atoms relaxed, in the same magnetic order, the pressure changes by +1.38 and −1.10 GPa, which is a bulk modulus of 62.1 GPa. Each 1% of volume changes a by 0.17% and c by 0.66%.", "The integral of the spin density's size, which is 0.17 μB per atom, changes by −1.82% when squeezed and by +1.56% when stretched, so d ln m/d ln V is 0.85. The net moment changes by +0.005 and −0.004 μB per formula unit.", "The remaining notes are on the crystal's structure and ground state.", "The magnetic order is undecided, since the lowest states are too close to rank with confidence. DFT often gives a metal weak moments that the real one lacks, so this one's may not be real."]}, "run_times": {"this_property": ["r²SCAN+rVV10 relaxation in a fixed cell, 5 runs (6 atoms, 882 k-points, spin-polarised): from 9 s (1 step) to 61 s (5 steps) on 16 vCPUs, summing to 2.8 min."]}}